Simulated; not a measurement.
{"formula": "TiV3Mo4", "space_group": "P4/mmm", "property": "optical response and colour of a metal", "method": {"name": "r²SCAN", "program": "dft", "known_error": "In our tests on 21 metals, its reflectance near 633 nm missed the measured one by 4 percentage points in the median, but by 19 to 28 in copper, TiN and AuAl₂, and in an earlier test by 38 in VN."}, "notes": ["The spectrum is that of independent particles, without local fields or spin–orbit coupling. The free electrons' damping isn't calculated, but taken as 0.1 eV. The transitions between bands are smeared by 0.1 eV, and their lifetimes, which would smooth peaks and dips, are left out.", "A reflectance is a flat surface's at normal incidence, and the colour is that of its mirror reflection in daylight. They and ε are means over polarisations. The film is free-standing and has that mean ε, and the sunlight is AM1.5G. The sphere is far smaller than the wavelength, and a value for a range is a mean over photon energy.", "The lowest plasmon is taken as the first energy at which ε₁ rises through zero with an ε₂ under 2, or under 5 if that zero is sharp. The strongest peak of energy loss can lie far higher. Over 8 eV ε₁ often grazes zero, so the plasmon can be many eV wide, and another zero could have counted. Its energy hasn't been tested against measurement."], "structure": {"cell": {"a": 4.347, "c": 6.18}, "sites": [["Ti", "1a", 0, 0, 0], ["V", "1b", 0, 0, 0.5], ["V", "1c", 0.5, 0.5, 0], ["V", "1d", 0.5, 0.5, 0.5], ["Mo", "4i", 0, 0.5, 0.2546]], "relaxed_in": "r²SCAN", "starting_structure": "a calculated one from the Alexandria database"}, "values": {"unscreened_plasma_energy_of_free_electrons_eV": 7.51, "polarisation_of_plasmon_and_onset": "none, as they are those of the mean ε", "lowest_plasmon_eV": 11.21, "interband_onset_eV": null, "reflectance_percent": {"450 nm": 57, "550 nm": 61, "633 nm": 59, "650 nm": 59}, "permittivity_at_633_nm": {"ε1": -0.55, "ε2": 28}, "interband_ε2": {"0.5 eV": 62, "0.75 eV": 41, "1 eV": 26, "1.25 eV": 25, "1.5 eV": 27, "2 eV": 28, "3 eV": 22, "5 eV": 15}, "plasmonic_quality_−ε1/ε2_at_633_nm": 0.02, "colour_CIELAB": {"L*": 82, "a*": -2, "b*": 3, "C*": 3}, "sunlight_absorbed_by_an_opaque_piece_percent": 32, "daylight_through_a_10_nm_film_percent": 15, "width_of_hyperbolic_range_eV": 0.0, "absorption_of_a_small_sphere_in_water_um2_per_um3": {"400 to 700 nm": 11, "700 to 1350 nm": 4.2}, "mean_interband_ε2_from_800_to_2500_nm": 33}, "ground_state": {"method": "r²SCAN", "program": "dft", "energy_above_hull_meV_per_atom": 40, "magnetic_order": "none"}, "notes_on_the_results": {"notes": ["The free electrons' plasma energy is 7.51 eV (7.5 across c and 7.6 along c). The mean ε₁ first rises through zero at 2.99 eV, but with an ε₂ of 22 that is too damped to count as a plasmon. The lowest zero that is sharp, or has little loss, is the plasmon at 11.21 eV.", "Up to 8 eV, the mean ε₂ of the transitions between bands has local peaks of 26 at 4.0 eV and 4.8 at 7.8 eV. It is already over 1 at 0.3 eV, the lowest energy that is looked at, so no onset is given. A clear window, in which it stays under 1 just above the plasmon, is looked for only where the plasmon lies under 5 eV.", "The absorption of a small sphere of it in water has no strong, clear peak between 0.5 and 5 eV, but rises to 25 μm² per μm³ by 5 eV. The sphere's plasmon needs ε₁ near −3.5 and a small ε₂.", "From 2.91 eV to 3.23 eV, ε₁ is negative for one polarisation and positive for another, and that is the widest of several such stretches. But to count as hyperbolic it has to be larger in size than ε₂ in both, and no such range is 0.05 eV wide. Within that stretch it comes nearest at 3.11 eV, where ε is −0.78 + 22i across c and 0.81 + 23i along c."]}, "run_times": {"this_property": ["r²SCAN single point with independent-particle optics (8 atoms, 490 k-points, 245-point k-mesh for the optics, 133 bands, k·p interpolation between the k-points): 92 s on 4 vCPUs (Intel Xeon)."]}}